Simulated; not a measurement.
{"formula": "NbN", "space_group": "P6_3/mmc", "property": "relaxed structure and formation energy", "method": {"name": "r²SCAN", "program": "dft", "known_error": "On compounds other than oxides and halides in our tests, it missed measured formation enthalpies by 0.06 eV per atom and volumes by 1.6% on average. Its competing phases and elements may have used any of our builds. Put on one zero, their energies agreed within 0.13 meV per atom in nine of ten, but about one magnetic run in fifty ended in another state."}, "notes": ["A learned potential took the relaxation's first steps, and DFT finished it. No distortion of lower symmetry was looked for, except any that an order of spins or orbitals brings, so the crystal may be unstable against one.", "The hull is built from a list of measured and predicted phases of these elements, in the same method. Most of those were relaxed by a learned potential and then loosely by DFT, which in a few left the potential's cell as it was.", "In our tests the cohesive energies of 22 transition metals missed by 0.4 eV per atom on average, and a compound carries its elements' errors in proportion.", "The states at the Fermi level are averaged over about 0.1 eV.", "A label such as N1 counts that element's sites, in the structure's order.", "The formation energy is relative to bcc Nb and N₂ molecules."], "caution": "Some of these results are doubtful; see the notes after them.", "values": {"formation_energy_eV_per_atom": -1.092, "energy_above_hull_meV_per_atom": 246, "cohesive_energy_eV_per_atom": 6.7, "band_gap_eV": 0.0, "states_at_fermi_level_per_eV_per_atom": 0.65, "unenhanced_sommerfeld_coefficient_mJ_per_K2_per_mol_of_atoms": 1.53, "density_g_per_cm3": 8.17, "volume_Å3_per_atom": 10.87, "magnetic_order": "none", "dimensions_of_bonding": 3, "is_polar": false, "nearest_neighbours_Å": {"Nb–N": 2.19}, "neighbours": {"Nb": "6 N (3 at 2.19 and 3 at 2.25 Å) and 10 Nb (1 at 2.80, 6 at 3.05 and 3 at 3.14 Å) [NbN₆ octahedron, angles 85 to 93°]", "N1": "6 Nb at 2.19 Å", "N2": "6 Nb at 2.25 Å"}, "lowest_mixture_of_other_formulas": [{"formula": "Nb5N6", "space_group": "P6_3/mcm", "share_of_atoms": 0.786, "formation_energy_eV_per_atom": -1.285, "structure_is_from": "the Materials Project"}, {"formula": "Nb2N", "space_group": "P-31m", "share_of_atoms": 0.214, "formation_energy_eV_per_atom": -1.052, "structure_is_from": "the Materials Project"}], "energy_above_that_mixture_meV_per_atom": 143}, "measured": ["Measured on NbN (phase not stated): Sommerfeld coefficient 1.3 mJ/(K²·mol of atoms) (low-temperature specific heat).", "Measured on NbN (phase not stated): band gap 0 eV (a metal, no gap).", "Measured on NbN (Fm-3m): band gap 0 eV (a metal, no gap).", "Measured on NbN (NaCl type, Fm-3m): cohesive energy 7.49 eV per atom.", "Measured on NbN (phase not stated): cohesive energy 347 kcal/mol.", "Measured on NbN (hexagonal): density 8.43 g/cm³.", "Measured on NbN (B1 (NaCl), Fm-3m): density 8.43 g/cm³.", "Measured on NbN (NaCl type, Fm-3m): density 8.4 g/cm³.", "Measured on NbN (hexagonal): formation enthalpy -56.8 kcal/mol.", "Measured on NbN (phase not stated): formation enthalpy -59 kcal/mol, or -1.28 eV/atom (298 K).", "Measured on NbN (phase not stated): formation enthalpy -1.218 eV/atom (298 K).", "Measured on NbN (Fm-3m): volume 10.50 Å³/atom (diffraction).", "Measured on NbN (Fm-3m): volume 10.57 Å³/atom (diffraction).", "Measured on NbN (Fm-3m): volume 10.52 Å³/atom (diffraction)."], "structure": {"cell": {"a": 3.047, "c": 10.811}, "sites": [["Nb", "4f", "1/3", "2/3", 0.6203], ["N", "2a", 0, 0, 0], ["N", "2c", "1/3", "2/3", 0.25]], "relaxed_in": "r²SCAN", "before_relaxation": {"source": "a calculated one from the Materials Project", "space_group": "P6_3/mmc", "cell": {"a": 2.991, "c": 11.461}, "sites": [["Nb", "4f", "1/3", "2/3", 0.6228], ["N", "2a", 0, 0, 0], ["N", "2c", "1/3", "2/3", 0.25]]}}, "notes_on_the_results": {"notes": ["Through its 6 N, Nb shares a face with 1 Nb, edges with 9 Nb, and corners with 9 Nb (Nb–N–Nb 134 to 180°).", "Without a learned potential's first steps, DFT ends in a similar structure, which isn't clearly lower.", "The crystal lies 246 meV per atom above another structure of this formula, one built by analogy with a form of TaN, in space group P-62m. That structure has a formation energy of −1.338 eV per atom and 11.5 Å³ per atom, and is listed with 6 atoms in its primitive cell. On its own mesh of k-points, that structure's gap is zero in r²SCAN.", "Another structure of this formula, one from the Materials Project in space group P-6m2, lies 240 meV per atom below the crystal.", "No lower state came from starting with parallel spins."]}, "run_times": {"relaxation_and_ground_state": ["r²SCAN single point, 15 runs: from 3 s (8 atoms, 576 k-points, light settings) to 13 s (16 atoms, 288 k-points, spin-polarised, light settings) on 4 vCPUs, summing to 1.8 min.", "r²SCAN single point (16 atoms, 288 k-points, spin-polarised, light settings): 10 s on 16 vCPUs (Intel Xeon Platinum 8488C).", "r²SCAN relaxation, 3 runs (8 atoms): from 4 s (243 k-points, 5 steps) to 12 s (576 k-points, 10 steps) on 4 vCPUs, summing to 22 s.", "r²SCAN relaxation, 2 runs (8 atoms): 5 s (1,445 k-points, 6 steps) and 8 s (1,280 k-points, 15 steps) on 16 vCPUs (AMD EPYC).", "r²SCAN single point with band energies (8 atoms, 676 k-points, bands at 216 k-points): 10 s on 4 vCPUs (AMD EPYC).", "Together these used 15 vCPU-minutes."]}}